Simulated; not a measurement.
{"formula": "PtCuZn2", "space_group": "I4/mmm", "property": "Bader charges", "method": {"name": "r²SCAN, with Bader's analysis of the density", "program": "our DFT code", "known_error": "In our tests on over 100 crystals, our DFT code's and VASP's mean charges of an element differed by 0.01 e in the median, and by about 0.3 e at most, in perchlorates, where our DFT code's match a calculation with all the electrons."}, "notes": ["A Bader charge is not an oxidation state: in a salt it's usually smaller, and in an alloy it also counts how the atoms share the space.", "Our own script averages the atoms' charges, and gives any maximum of the density on a bond between two like atoms of a non-metal or metalloid to those atoms.", "Electrons between the atoms, as in an electride, count as an atom's unless the density has a maximum there.", "The values leave out spin–orbit coupling."], "values": {"mean_charges_e": {"Pt": -1.02, "Cu": 0.14, "Zn": 0.44}, "mean_basin_volumes_Å3": {"Pt": 19.5, "Cu": 11.6, "Zn": 11.2}}, "structure": {"cell": {"a": 3.816, "c": 7.358}, "sites": [["Pt", "2a", 0, 0, 0], ["Cu", "2b", 0, 0, 0.5], ["Zn", "4d", 0, 0.5, 0.25]], "relaxed_in": "r²SCAN", "starting_structure": "a calculated one from the Alexandria database"}, "ground_state": {"method": "r²SCAN", "program": "our DFT code", "energy_above_hull_meV_per_atom": 0, "magnetic_order": "none"}, "run_times": {"this_property": ["Our DFT code, r²SCAN single point with Bader charges (4 atoms, 3,888 k-points): 22 s on 4 vCPUs (AMD EPYC)."]}}